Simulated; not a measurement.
{"formula": "HgAu2F8", "space_group": "P4/mcc", "property": "refractive index and optical absorption", "method": {"name": "r²SCAN by independent particles, moved to HSE06's gap, without excitons, local fields, phonons or spin–orbit coupling", "program": "dft", "known_error": "In our tests on 54 crystals with direct gaps over 1.2 eV, it missed the refractive index measured below the gap by 3% on average, while Abbe numbers were about a quarter too high, and absorption near the edge was often only half the measured."}, "notes": ["If p, d or f levels of Hg and Au form a band edge, spin–orbit coupling mixes them, which can brighten a weak or forbidden transition, though not one that parity forbids.", "If this gap lies between the filled and the empty d levels of Au, excitations within that shell can absorb light far below it.", "The onsets share the error of HSE06's gap. In our one test on a compound with trivalent Cu, Ag or Au, the mixed-valent AgO, HSE06's gap was a few tenths of an eV narrower than the measured one, though it often overstates other metals' gaps between d levels.", "The remaining notes are on the crystal's structure and ground state.", "In our tests on compounds of Rh, Ir, Pd, Pt or Au with oxygen or a halogen, the gap in r²SCAN was typically 30 to 50% narrower than HSE06's, which may itself be too wide.", "With spin–orbit coupling a gap in r²SCAN is usually too narrow, so it needn't be nearer the real one than the gap without."], "caution": "Some of these results are doubtful; see the notes after them.", "structure": {"cell": {"a": 5.786, "c": 10.452}, "sites": [["Hg", "2a", 0, 0, 0.25], ["Au", "4e", 0, 0.5, 0], ["F", "16n", 0.152, 0.3131, 0.1286]], "relaxed_in": "r²SCAN", "starting_structure": "a measured one from the Crystallography Open Database"}, "values": {"refractive_index_at_long_wavelengths": 1.71, "electronic_permittivity": 2.94, "refractive_index_at_589_nm": 1.75, "refractive_index_at_589_nm_by_polarisation": {"across c": 1.71, "along c": 1.82}, "birefringence_at_long_wavelengths": 0.103, "birefringence_at_589_nm": 0.113, "abbe_number": 31, "onset_of_direct_absorption_at_1_per_μm_eV": 4.3, "onset_above_band_gap_eV": 0.66, "onset_of_direct_absorption_at_10_per_μm_eV": 4.8, "direct_absorption_at_589_nm_per_μm": 0, "efficiency_of_an_ideal_solar_cell_0.5_μm_thick_by_direct_absorption_percent": 0.0}, "ground_state": {"method": "r²SCAN", "program": "dft", "energy_above_hull_meV_per_atom": 0, "magnetic_order": "none"}, "notes_on_the_results": {"notes": ["Every transition is moved up by 1.53 eV, which makes the least direct gap 3.63 eV, as in HSE06. That is also its band gap.", "The transition across r²SCAN's least direct gap, at M, is forbidden or nearly so: its Kane energy 2|p|²/m is under 0.01 eV. The first transition at that point whose mean Kane energy is 1 eV or more lies 2.67 eV higher.", "Direct absorption that is under 1 per μm, but can still matter in a thick piece, begins at the least direct gap of 3.63 eV.", "The polarisations' onsets lie close together: their spread, from where one reaches 1 per μm to where all do, is 0.04 eV.", "Up to 11 eV, the mean ε₂, smoothed, has peaks of 0.65 at 4.8 eV, 4.7 at 7.1 eV and 1.6 at 9.3 eV.", "Spin–orbit coupling, which is left out, narrows the least direct gap by 0.13 eV, and may move the onsets by as much.", "In hindsight, the test on AgO probably shows no error of HSE06's.", "The remaining notes are on the crystal's structure and ground state.", "Learned potentials relaxed some other structures of this formula and put them higher, and DFT didn't calculate them, so one may still be lower."]}, "run_times": {"this_property": ["HSE06 single point (22 atoms, 32 k-points): 27 s on 16 vCPUs (AMD EPYC).", "r²SCAN single point with independent-particle optics, 2 runs (22 atoms, 75 k-points): 20 s (1 k-point for the optics, 33 empty bands) and 4.5 min (72 empty bands) on 4 vCPUs (AMD EPYC).", "Together these used 26 vCPU-minutes."]}}